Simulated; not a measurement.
{"formula": "Ba3FeO4", "space_group": "R-3c", "property": "magnetic ground state among collinear orders", "method": {"name": "r²SCAN+U (U = 2.5 eV on Fe)", "program": "dft", "known_error": "On oxides and halides with a U in our tests, it told rightly whether a magnet has a net moment or is an antiferromagnet in 158 of 184, missed measured ordered moments by 0.3 μB on average, and gave an order to 10 of 11 that really have none. Its competing phases and elements may have used any of our builds. Put on one zero, their energies agreed within 0.13 meV per atom in nine of ten, but about one magnetic run in fifty ended in another state."}, "notes": ["The moments are spins alone, and a site's is that within a sphere whose radius is about 0.4 of its atom's shortest bond.", "A label such as O2 counts that element's sites, in the structure's order.", "In our tests on oxides, the gap in r²SCAN with a U missed measured ones by 0.5 eV on average, and was about as often too wide as too narrow."], "caution": "Some of these results are doubtful; see the notes after them.", "structure": {"cell": {"a": 7.905, "c": 16.714}, "sites": [["Ba", "18e", 0.418, 0, 0.25], ["Fe", "6a", 0, 0, 0.25], ["O", "6b", 0, 0, 0], ["O", "18e", 0.7637, 0, 0.25]], "relaxed_in": "r²SCAN+U (U = 2.5 eV on Fe)", "starting_structure": "a guess, made by putting other elements into another crystal's structure, and relaxing or resizing it with learned potentials"}, "values": {"magnetic_order": "antiferromagnetic", "kind_of_order_is_decided_in_this_method": true, "net_moment_μB_per_formula_unit": 0.0, "site_moments_μB": {"Fe": [3.17, -3.17], "O2": [0.12, -0.12]}, "list_of_orders": [{"order": "the ground state's order (spins opposed in half of the Fe–Fe pairs at 5.35 Å and all at 7.20 Å)", "energy_meV_per_magnetic_atom": -1.0}, {"order": "spins opposed in 1/3 of the Fe–Fe pairs at 5.35 Å and 2/3 at 7.20 Å", "energy_meV_per_magnetic_atom": -0.4}, {"order": "parallel spins", "energy_meV_per_magnetic_atom": 0}, {"order": "spins opposed in 2/3 of the Fe–Fe pairs at 5.35 Å and 2/3 at 7.20 Å", "energy_meV_per_magnetic_atom": 0.1}, {"order": "spins opposed in all of the Fe–Fe pairs at 5.35 Å and none at 7.20 Å", "energy_meV_per_magnetic_atom": 0.6}]}, "ground_state": {"method": "r²SCAN+U", "program": "dft", "energy_above_hull_meV_per_atom": 0}, "notes_on_the_results": {"notes": ["By their coarse meshes of k-points, the list's energies can be several meV off.", "Spins are opposed in half of the Fe–Fe pairs at 5.35 Å and in all at 7.20 Å. The spins form (001) layers 2.8 Å apart, two up and two down.", "This is the lowest state found from seven collinear starts. The list's distances and energies, per Fe, are from rougher runs with fewer k-points, on the structure relaxed from parallel spins. With the full k-points, and relaxed only where that promised a gain, this state lies 0.9 meV per Fe below parallel spins. Relaxing this order promised next to no gain, so its structure is the one to which the parallel start relaxed. The list leaves out further states, from +0.2 up.", "The electrons with a U may settle in several states, and this is the lowest that a search found in this cell."]}}